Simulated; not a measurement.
{"formula": "AgBi2IrO6", "space_group": "R3", "property": "relaxed structure and formation energy", "method": {"name": "r²SCAN", "program": "dft", "known_error": "On oxides and halides in our tests, it missed measured formation enthalpies by 0.07 eV per atom and volumes by 1% on average. Its competing phases and elements may have used any of our builds. Put on one zero, their energies agreed within 0.13 meV per atom in nine of ten, but about one magnetic run in fifty ended in another state."}, "notes": ["A learned potential took the relaxation's first steps, and DFT finished it. No distortion of lower symmetry was looked for, except any that an order of spins or orbitals brings, so the crystal may be unstable against one.", "The hull is built from a list of measured and predicted phases of these elements, in the same method. Most of those were relaxed by a learned potential and then loosely by DFT, which in a few left the potential's cell as it was.", "In our tests the cohesive energies of 22 transition metals missed by 0.4 eV per atom on average, and a compound carries its elements' errors in proportion.", "Without spin–orbit coupling, which lowers free atoms of Tl, Pb, Bi and Po, the cohesive energy is too high.", "A label such as Bi1 counts that element's sites, in the structure's order.", "The formation energy is relative to fcc Ag, rhombohedral Bi, fcc Ir and O₂ molecules.", "Our list of phases has no other structure of this formula, so none was compared.", "r²SCAN puts Cu's and Ag's filled d levels too high, so such a compound's gap is typically 0.8 to 1.5 eV too narrow, and can close."], "caution": "Some of these results are doubtful; see the notes after them.", "values": {"formation_energy_eV_per_atom": -0.909, "energy_above_hull_meV_per_atom": 74, "cohesive_energy_eV_per_atom": 4.07, "band_gap_eV": 0.0, "states_at_fermi_level_per_eV_per_atom": 0.15, "unenhanced_sommerfeld_coefficient_mJ_per_K2_per_mol_of_atoms": 0.34, "density_g_per_cm3": 9.5, "volume_Å3_per_atom": 14.23, "magnetic_order": "none", "formation_energy_with_spin_orbit_eV_per_atom": -0.833, "band_gap_with_spin_orbit_eV": 0.0, "states_at_fermi_level_with_spin_orbit_per_eV_per_atom": 0.13, "dimensions_of_bonding": 3, "is_polar": true, "nearest_neighbours_Å": {"Ir–O": 1.98, "Ag–O": 2.26, "Bi–O": 2.31}, "neighbours": {"Ag": "6 O (3 at 2.26 and 3 at 2.77 Å) [AgO₆ octahedron, uneven bonds, angles 73 to 112°]", "Bi1": "6 O (3 at 2.31 and 3 at 2.33 Å)", "Bi2": "6 O (3 at 2.33 and 3 at 2.40 Å) [BiO₆ octahedron, angles 67 to 108°]", "Ir": "6 O (3 at 1.98 and 3 at 2.00 Å) [IrO₆ octahedron, angles 84 to 96°]", "O1": "1 Ir at 2.00 Å, 2 Bi at 2.33 Å and 1 Ag at 2.77 Å", "O2": "1 Ir at 1.98 Å, 1 Ag at 2.26 Å and 2 Bi at 2.31 and 2.40 Å"}, "shortest_distances_of_other_pairs_Å": {"Bi–Ir": 3.09, "Ag–Bi": 3.37, "Ag–Ir": 3.83, "Bi–Bi": 3.98}, "lowest_mixture_of_other_formulas": [{"formula": "Bi3IrO7", "space_group": "P-1", "share_of_atoms": 0.576, "formation_energy_eV_per_atom": -1.172, "structure_is_by_analogy": true}, {"formula": "Bi3Ir3O11", "space_group": "Pn-3", "share_of_atoms": 0.185, "formation_energy_eV_per_atom": -1.102, "structure_is_from": "the Materials Project"}, {"formula": "Ag25Bi3O18", "space_group": "P-3", "share_of_atoms": 0.157, "formation_energy_eV_per_atom": -0.352, "structure_is_from": "the Materials Project"}, {"formula": "Ag2Ir2O7", "space_group": "Fd-3m", "share_of_atoms": 0.082, "formation_energy_eV_per_atom": -0.6, "structure_is_from": "Alexandria"}], "energy_above_that_mixture_meV_per_atom": 74}, "structure": {"cell": {"a": 5.768, "c": 14.811}, "sites": [["Ag", "3a", 0, 0, 0], ["Bi", "3a", 0, 0, 0.2277], ["Bi", "3a", 0, 0, 0.7474], ["Ir", "3a", 0, 0, 0.5387], ["O", "9b", 0.0539, 0.3522, 0.1368], ["O", "9b", 0.0704, 0.6734, 0.2898]], "relaxed_in": "r²SCAN", "before_relaxation": {"source": "a calculated one from the Alexandria database", "space_group": "R3", "cell": {"a": 5.822, "c": 15.283}, "sites": [["Ag", "3a", 0, 0, 0], ["Bi", "3a", 0, 0, 0.2361], ["Bi", "3a", 0, 0, 0.758], ["Ir", "3a", 0, 0, 0.5531], ["O", "9b", 0.05, 0.359, 0.1519], ["O", "9b", 0.0749, 0.683, 0.3028]]}}, "notes_on_the_results": {"notes": ["The values with spin–orbit coupling rest on a further run, with no atom moved. All the others leave it out. In our tests on four compounds of Pb, formation energies lay 0.12 eV per atom below measured enthalpies on average without the coupling, and 0.03 below with it. The coupling's change in the states at the Fermi level is only rough, above all near a band's edge, since its tetrahedra aren't corrected for the bands' curvature.", "The states at the Fermi level are averaged over about 0.1 eV. Its bands overlap so little that this average may be what gives it most of them, so they and the Sommerfeld coefficient are only rough.", "Through its 6 O, Ag shares a face with 1 Bi, edges with 3 Bi, and corners with 3 Bi and 6 Ir. Through its 6 O, Bi1 shares a face with 1 Ag, edges with 3 Ir, and corners with 3 Ag and 6 Bi (Bi–O–Bi 117 to 134°). Through its 6 O, Bi2 shares a face with 1 Ir, edges with 3 Ag, and corners with 6 Bi (Bi–O–Bi 117 to 134°) and 3 Ir. Through its 6 O, Ir shares a face with 1 Bi, edges with 3 Bi, and corners with 6 Ag and 3 Bi.", "No lower state came from starting with parallel or opposed spins.", "Any gap is under 0.05 eV, as the valence and conduction bands touch or nearly do.", "With spin–orbit coupling it has no gap, as the valence and conduction bands touch. Without it there is none, as they touch."]}, "run_times": {"relaxation_and_ground_state": ["The learned potential PET-MAD, first guess at the structure, which DFT may not use (10 atoms): 13 s on 4 vCPUs (AMD EPYC).", "r²SCAN single point, 11 runs: from 8 s (10 atoms, 128 k-points, light settings) to 23 s (20 atoms, 64 k-points, spin-polarised, light settings) on 4 vCPUs (AMD EPYC), summing to 2.9 min.", "r²SCAN single point, 5 runs: from 8 s (10 atoms, 9×9×9 k-mesh) to 35 s (20 atoms, 64 k-points, spin-polarised, light settings) on 16 vCPUs (AMD EPYC), summing to 1.9 min.", "r²SCAN relaxation (10 atoms, 7×7×7 k-mesh, 7 steps): 18 s on 16 vCPUs (AMD EPYC).", "r²SCAN single point with band energies, 2 runs (10 atoms, 196 k-points): 12 s (bands at 174 k-points) and 31 s (bands at 983 k-points) on 16 vCPUs (AMD EPYC).", "r²SCAN single point with band energies, 2 runs (10 atoms, 196 k-points): 16 s (bands at 45 k-points) and 17 s (bands at 46 k-points) on 4 vCPUs (AMD EPYC).", "r²SCAN single point with density of states (10 atoms, 5×5×5 k-mesh, 10×10×10 k-mesh for the density of states): 9 s on 16 vCPUs (AMD EPYC).", "r²SCAN+SOC single point with density of states (10 atoms, 5×5×5 k-mesh, 10×10×10 k-mesh for the density of states): 64 s on 16 vCPUs (AMD EPYC).", "r²SCAN+SOC single point with band energies, 2 runs (10 atoms, 5×5×5 k-mesh): 11 s (with a search for the band edges over many further k-points) and 13 s (bands at 9 k-points) on 16 vCPUs (AMD EPYC).", "Together these used 86 vCPU-minutes."]}}